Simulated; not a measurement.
{"formula": "Ga2TeSe4", "space_group": "I4/m", "property": "Bader charges", "method": {"name": "r²SCAN+rVV10, with Bader's analysis of the density", "program": "our DFT code", "known_error": "In our tests on over 100 crystals, our DFT code's and VASP's mean charges of an element differed by 0.01 e in the median, and by about 0.3 e at most, in perchlorates, where our DFT code's match a calculation with all the electrons."}, "notes": ["A Bader charge is not an oxidation state: in a salt it's usually smaller, and in an alloy it also counts how the atoms share the space.", "Our own script averages the atoms' charges, and gives any maximum of the density on a bond between two like atoms of a non-metal or metalloid to those atoms.", "The values leave out spin–orbit coupling.", "The remaining notes are on the crystal's structure and ground state.", "The gap in r²SCAN+rVV10 is typically 20 to 30% too narrow, by our tests."], "structure": {"cell": {"a": 7.509, "c": 6.402}, "sites": [["Ga", "4d", 0, 0.5, 0.25], ["Te", "2a", 0, 0, 0], ["Se", "8h", 0.1769, 0.3329, 0]], "relaxed_in": "r²SCAN+rVV10", "starting_structure": "a calculated one, made by putting other elements into a structure from the Materials Project or the Crystallography Open Database and relaxing it with the learned potential PET-OMat"}, "values": {"mean_charges_e": {"Ga": 1.06, "Te": 0.46, "Se": -0.65}, "mean_basin_volumes_Å3": {"Ga": 13.8, "Te": 32.8, "Se": 30.0}}, "ground_state": {"method": "r²SCAN+rVV10", "program": "our DFT code", "energy_above_hull_meV_per_atom": 0, "magnetic_order": "none"}, "run_times": {"this_property": ["Our DFT code, r²SCAN+rVV10 single point with Bader charges (7 atoms, 6×6×6 k-mesh): 20 s on 4 vCPUs (AMD EPYC)."]}}